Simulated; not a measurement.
{"material": "amorphous SiO₂/largely crystalline HfO₂ with an oxide layer of Al, at 10.9×10¹⁴ cations/cm²", "family": "thinner and thicker dipole layers between amorphous silica and largely crystalline hafnia", "design": {"dopant": "Al", "codopant": null, "share": 50, "cations": 12}, "added_cations_1e14_per_cm2": {"Al": 10.88}, "method": "Learned potentials made this structure. NEP89 quenched the two films, and PET-MAD relaxed them, and then, with every mass set to 25 u, melted the middle of the stack at 5000 K, held it at 3200 K for 4.5 ps, cooled it to 1400 K in 9 ps and then to 100 K, and relaxed it. r²SCAN at 500 eV (PAW, Γ point, dipole correction) then relaxed it for up to 12 steps, towards 0.12 eV/Å. Atoms tagged 0 stayed where the potentials put them, and those tagged 2 moved as one body. The undoped stacks' and crystalline oxides' values were calculated beforehand in the DFT code, with the same PAW files. A threshold shift is the vacuum step of a blank, which is the same stack with a layer of HfO₂, less this stack's. The blank's layer has as many cations as this one. What HSE06 adds to the blank is taken from a blank with eight. No cell was tested for whether bonds still join the silica to the hafnia.", "check_against_measurements": "At this dose the method failed its check. With La, Al and Y, mean shifts from the blank were 0.37 V off, where predicting no shift gives 0.29, though the three came out in the measured order. From the stack with no layer, which wasn't the check's zero, they were 0.20 V off. The measured values were interpolated or scaled from other doses, and the other elements and quantities are unchecked at this one. Measured with Al alone, in other stacks: +40 mV for each 10¹⁴/cm² (Suarez-Segovia et al., IEEE Electron Device Letters), and +0.12 V for 0.56 nm of its oxide (Zheng et al., IEEE Transactions on Electron Devices, 2022).", "limits": "There is no silicon channel, gate metal or fixed charge, and the layer was put at the interface by hand. The potentials have no explicit long-range electrostatics. PET-MAD's energies favour large dipoles more than r²SCAN's do, so it probably exaggerates differences between layers. The slab's free faces can set its gap. The melt's height is fixed by an assumed volume for each oxide, which the added thickness mostly repeats.", "note": "This is one small glass. Its step scatters from glass to glass by 0.6 to 1.2 V, depending on the layer, so only the mean of many is a prediction. A state's shares are as the DFT code divides it among the atoms, and another division would give other shares.", "zero_of_the_shifts": "The blank only adds HfO₂ to HfO₂, which should shift nothing, yet its vacuum step lies 0.41 ± 0.05 V from that of the stack with no layer, for an unknown cause. So the zero of these shifts is unsure by about that much, and those from the blank were mostly more negative than the measured ones.", "threshold_shift_of_all_cells_V": {"mean": 0.295, "standard_error": 0.088, "cells": 125, "mean_from_the_stack_with_no_layer": 0.718}, "r2SCAN": {"vacuum_step_hafnia_less_silica_eV": -2.307, "slab_gap_eV": 3.932, "highest_filled_state_shares": {"O": 0.96, "Si": 0.02, "Hf": 0.01, "Al": 0.01}, "lowest_empty_state_shares": {"O": 0.39, "Si": 0.0, "Hf": 0.6, "Al": 0.01}, "threshold_shift_V": 0.699, "largest_force_left_eV_per_angstrom": 0.083, "dopants": {"Al": {"effective_coordination_number": 4.17, "oxygen_bond_angstrom": 1.787, "share_of_its_oxygens_on_Si": 0.36, "share_of_its_oxygens_on_Hf": 0.55}}, "Si_O_Si_bridges": 41, "oxygens_on_one_Si": 14, "O_O_bonds": 0}, "structure_from_the_learned_potentials": {"cell_angstrom": [10.5, 10.5, 30.0], "elements": "O Si O O O O Si O O O Si O O O Si O O Si O Si O Si O O O Si O Si Si O Si Si O O O O Si O O O O O Si O O O O O Si Si Si Si O O O O O O O O Si O O Si Si Si O O Si O Si O Hf O O O Hf Hf Hf O O O Hf Hf O O O Hf Hf O O Hf O O O O Hf O O Hf Hf Hf O O O O O O Hf O Hf O O O O O Hf O Hf Hf O Hf O Hf O O O O O O Hf O Hf O O O O O Hf Hf O O O O Al O O O O O O O O O O Al Al O Al O Al O Al O Al Al Al O O O Al Al Al O", "tags": "101011110110010110111010100010111101110000100001001010100100000101101100222222211122122112121111122112221122211121212121212121212211221212111211111111111111111111111111111111", "positions_angstrom": [[4.24, 4.648, 12.36], [9.276, 6.598, 9.003], [1.162, 2.15, 11.135], [2.996, 5.014, 5.286], [7.338, 2.301, 13.858], [8.916, 7.29, 15.755], [8.198, 5.441, 11.8], [2.026, 2.018, 13.686], [1.563, 6.036, 7.017], [8.592, 6.124, 10.383], [0.863, 2.578, 12.665], [9.256, 2.443, 7.57], [2.486, 1.594, 9.01], [6.721, 1.125, 16.189], [8.118, 1.306, 7.459], [7.743, 1.198, 11.48], [1.123, 6.616, 13.677], [5.619, 5.34, 8.557], [6.424, 9.626, 9.945], [4.806, 9.903, 10.241], [10.234, 9.141, 14.346], [3.418, 9.474, 7.54], [2.826, 3.986, 10.167], [8.483, 7.932, 8.484], [3.164, 3.433, 15.739], [4.455, 5.193, 5.989], [5.246, 6.572, 5.626], [1.819, 4.564, 6.353], [6.195, 2.252, 15.006], [4.248, 5.209, 7.647], [3.195, 2.122, 14.826], [1.755, 2.831, 9.797], [10.237, 4.724, 14.981], [8.146, 3.791, 11.753], [0.328, 7.123, 8.949], [4.028, 7.17, 13.186], [9.579, 8.744, 15.747], [0.932, 4.187, 12.705], [0.644, 3.569, 8.858], [4.739, 2.2, 7.703], [10.146, 8.079, 6.575], [4.772, 8.794, 6.964], [3.263, 7.85, 11.858], [6.522, 4.073, 8.038], [7.016, 1.912, 6.425], [3.622, 9.763, 9.143], [6.17, 6.789, 8.085], [4.405, 8.889, 11.402], [5.922, 2.996, 6.947], [5.887, 7.631, 6.711], [6.773, 0.72, 10.267], [8.675, 8.676, 7.059], [5.124, 9.679, 14.969], [8.685, 10.321, 7.108], [9.823, 2.084, 12.974], [0.257, 4.085, 6.25], [2.465, 3.141, 6.875], [6.83, 6.021, 12.371], [2.119, 8.528, 7.393], [7.323, 1.287, 8.874], [10.026, 3.853, 7.704], [3.101, 0.407, 6.807], [5.366, 3.873, 5.687], [3.766, 5.065, 10.883], [0.922, 7.451, 7.456], [8.275, 2.354, 12.505], [3.09, 6.565, 10.872], [9.201, 5.213, 8.104], [0.189, 5.342, 13.563], [5.196, 5.228, 10.08], [3.167, 1.871, 7.555], [7.318, 8.254, 6.221], [9.656, 2.418, 23.184], [8.302, 9.422, 24.645], [3.051, 5.918, 24.655], [8.301, 5.918, 24.646], [9.669, 5.917, 23.178], [7.0, 4.166, 24.284], [9.669, 9.419, 23.176], [1.053, 0.55, 18.959], [9.381, 2.012, 20.701], [4.063, 9.601, 21.02], [1.754, 7.668, 24.285], [7.006, 7.669, 24.276], [9.433, 6.112, 21.13], [8.243, 0.682, 22.695], [5.852, 2.42, 24.713], [2.323, 4.417, 17.236], [8.006, 7.502, 20.645], [2.993, 4.161, 22.704], [3.818, 3.767, 18.9], [1.747, 0.67, 24.292], [6.311, 1.15, 19.633], [2.78, 9.527, 17.449], [6.318, 3.7, 18.893], [1.604, 5.969, 20.889], [5.292, 9.848, 19.459], [0.599, 2.418, 24.714], [5.522, 4.166, 22.9], [0.076, 2.59, 19.097], [2.646, 4.126, 20.668], [4.417, 5.919, 23.182], [0.273, 4.166, 22.902], [5.861, 5.924, 24.704], [2.493, 5.926, 15.833], [6.702, 6.187, 20.179], [3.006, 7.67, 22.7], [5.521, 0.672, 22.9], [4.405, 2.42, 23.191], [1.526, 2.398, 20.733], [2.503, 0.624, 20.671], [6.097, 3.534, 15.931], [5.862, 9.417, 24.706], [1.256, 4.275, 19.135], [5.532, 7.67, 22.888], [8.792, 10.488, 18.681], [7.0, 0.671, 24.283], [9.315, 4.315, 19.076], [4.416, 9.42, 23.184], [0.001, 9.266, 19.222], [3.043, 2.421, 24.673], [2.812, 7.572, 20.522], [8.244, 4.159, 22.696], [0.03, 5.941, 19.48], [0.61, 5.922, 24.709], [1.582, 9.33, 20.745], [3.05, 9.421, 24.656], [4.19, 2.491, 21.05], [0.273, 0.673, 22.901], [2.992, 0.682, 22.705], [5.16, 5.458, 19.232], [6.836, 9.26, 20.528], [1.748, 4.166, 24.291], [8.293, 2.42, 24.664], [8.329, 9.84, 16.044], [0.284, 7.669, 22.891], [3.144, 6.096, 18.3], [8.256, 7.671, 22.691], [8.083, 0.535, 20.575], [1.962, 7.546, 17.037], [9.398, 9.449, 20.993], [0.609, 9.416, 24.707], [4.102, 5.783, 20.976], [9.229, 7.58, 19.046], [7.943, 3.826, 18.104], [0.449, 5.914, 17.318], [1.322, 7.678, 19.033], [0.156, 8.874, 17.004], [4.608, 7.854, 19.236], [3.781, 0.969, 18.932], [5.868, 6.156, 17.451], [1.952, 8.684, 12.204], [5.339, 5.905, 14.818], [8.854, 2.346, 17.638], [8.036, 4.979, 16.741], [2.347, 0.819, 17.605], [5.017, 2.435, 19.435], [4.064, 7.806, 16.311], [5.303, 5.827, 13.053], [4.753, 1.921, 14.34], [6.481, 9.87, 15.929], [6.074, 9.243, 17.566], [3.539, 9.579, 15.721], [2.318, 8.482, 14.992], [9.551, 5.728, 16.197], [5.18, 7.725, 17.565], [6.383, 5.213, 16.048], [1.492, 2.442, 17.511], [9.365, 5.863, 12.806], [5.168, 0.987, 10.62], [3.666, 6.813, 14.88], [1.117, 8.339, 13.672], [8.279, 0.787, 17.179], [2.954, 0.819, 15.84]]}, "structure_after_r2SCAN": {"cell_angstrom": [10.5, 10.5, 30.0], "elements": "O Si O O O O Si O O O Si O O O Si O O Si O Si O Si O O O Si O Si Si O Si Si O O O O Si O O O O O Si O O O O O Si Si Si Si O O O O O O O O Si O O Si Si Si O O Si O Si O Hf O O O Hf Hf Hf O O O Hf Hf O O O Hf Hf O O Hf O O O O Hf O O Hf Hf Hf O O O O O O Hf O Hf O O O O O Hf O Hf Hf O Hf O Hf O O O O O O Hf O Hf O O O O O Hf Hf O O O O Al O O O O O O O O O O Al Al O Al O Al O Al O Al Al Al O O O Al Al Al O", "tags": "101011110110010110111010100010111101110000100001001010100100000101101100222222211122122112121111122112221122211121212121212121212211221212111211111111111111111111111111111111", "positions_angstrom": [[4.217, 4.709, 12.376], [9.276, 6.598, 9.003], [1.149, 2.211, 11.154], [2.996, 5.014, 5.286], [7.267, 2.3, 13.855], [8.805, 7.348, 15.772], [8.118, 5.477, 11.81], [1.947, 2.083, 13.713], [1.563, 6.036, 7.017], [8.627, 6.132, 10.412], [0.8, 2.642, 12.67], [9.256, 2.443, 7.57], [2.486, 1.594, 9.01], [6.602, 1.219, 16.215], [8.118, 1.306, 7.459], [7.704, 1.217, 11.48], [0.966, 6.674, 13.758], [5.619, 5.34, 8.557], [6.39, 9.634, 10.0], [4.772, 9.933, 10.267], [10.12, 9.203, 14.375], [3.418, 9.474, 7.54], [2.82, 4.009, 10.177], [8.483, 7.932, 8.484], [3.06, 3.507, 15.785], [4.455, 5.193, 5.989], [5.246, 6.572, 5.626], [1.819, 4.564, 6.353], [6.116, 2.327, 14.993], [4.248, 5.209, 7.647], [3.107, 2.206, 14.856], [1.762, 2.845, 9.795], [10.172, 4.747, 15.074], [8.032, 3.826, 11.762], [0.328, 7.123, 8.949], [3.922, 7.223, 13.206], [9.446, 8.814, 15.768], [0.848, 4.25, 12.753], [0.644, 3.569, 8.858], [4.739, 2.2, 7.703], [10.146, 8.079, 6.575], [4.772, 8.794, 6.964], [3.179, 7.893, 11.86], [6.522, 4.073, 8.038], [7.016, 1.912, 6.425], [3.622, 9.763, 9.143], [6.17, 6.789, 8.085], [4.308, 8.969, 11.452], [5.922, 2.996, 6.947], [5.887, 7.631, 6.711], [6.741, 0.736, 10.261], [8.675, 8.676, 7.059], [4.998, 9.754, 15.0], [8.685, 10.321, 7.108], [9.758, 2.142, 12.96], [0.257, 4.085, 6.25], [2.465, 3.141, 6.875], [6.745, 6.112, 12.326], [2.119, 8.528, 7.393], [7.323, 1.287, 8.874], [10.026, 3.853, 7.704], [3.101, 0.407, 6.807], [5.366, 3.873, 5.687], [3.762, 5.094, 10.883], [0.922, 7.451, 7.456], [8.203, 2.387, 12.497], [3.088, 6.602, 10.866], [9.201, 5.213, 8.104], [0.077, 5.37, 13.635], [5.186, 5.231, 10.077], [3.167, 1.871, 7.555], [7.318, 8.254, 6.221], [9.425, 2.478, 23.224], [8.07, 9.482, 24.685], [2.82, 5.978, 24.695], [8.07, 5.978, 24.686], [9.438, 5.977, 23.218], [6.769, 4.226, 24.324], [9.438, 9.48, 23.216], [0.907, 0.615, 18.989], [9.21, 2.074, 20.75], [3.877, 9.669, 21.052], [1.523, 7.728, 24.325], [6.775, 7.729, 24.316], [9.246, 6.184, 21.165], [8.012, 0.742, 22.734], [5.62, 2.48, 24.753], [2.153, 4.501, 17.245], [7.837, 7.586, 20.669], [2.762, 4.221, 22.744], [3.662, 3.824, 18.956], [1.516, 0.73, 24.332], [6.136, 1.233, 19.709], [2.631, 9.613, 17.464], [6.156, 3.77, 18.903], [1.432, 6.047, 20.928], [5.118, 9.929, 19.494], [0.368, 2.478, 24.754], [5.291, 4.226, 22.94], [-0.075, 2.662, 19.14], [2.476, 4.2, 20.694], [4.186, 5.979, 23.222], [0.042, 4.226, 22.941], [5.63, 5.984, 24.744], [2.386, 6.014, 15.863], [6.525, 6.3, 20.171], [2.774, 7.731, 22.74], [5.29, 0.732, 22.94], [4.174, 2.48, 23.231], [1.358, 2.469, 20.769], [2.324, 0.694, 20.699], [6.046, 3.643, 15.862], [5.631, 9.477, 24.746], [1.102, 4.35, 19.166], [5.301, 7.73, 22.928], [8.643, 10.563, 18.715], [6.769, 0.731, 24.323], [9.164, 4.382, 19.14], [4.185, 9.48, 23.224], [-0.163, 9.335, 19.257], [2.812, 2.481, 24.713], [2.64, 7.648, 20.559], [8.013, 4.22, 22.736], [-0.132, 6.015, 19.526], [0.379, 5.982, 24.748], [1.392, 9.401, 20.795], [2.819, 9.482, 24.696], [4.006, 2.543, 21.093], [0.042, 0.733, 22.941], [2.761, 0.742, 22.745], [4.986, 5.529, 19.244], [6.658, 9.333, 20.556], [1.517, 4.226, 24.331], [8.062, 2.48, 24.704], [8.195, 9.908, 16.079], [0.052, 7.729, 22.931], [3.003, 6.138, 18.327], [8.025, 7.731, 22.731], [7.911, 0.603, 20.608], [1.834, 7.633, 17.071], [9.214, 9.514, 21.034], [0.378, 9.476, 24.747], [3.931, 5.855, 21.011], [9.081, 7.655, 19.087], [7.798, 3.901, 18.158], [0.32, 5.994, 17.359], [1.189, 7.756, 19.061], [0.013, 8.947, 17.034], [4.425, 7.941, 19.249], [3.624, 1.048, 18.961], [5.725, 6.238, 17.478], [1.834, 8.674, 12.199], [5.267, 6.034, 14.841], [8.706, 2.423, 17.687], [7.92, 5.073, 16.816], [2.202, 0.9, 17.626], [4.851, 2.506, 19.479], [3.932, 7.894, 16.356], [5.24, 5.921, 13.069], [4.657, 2.002, 14.358], [6.347, 9.966, 15.959], [5.927, 9.346, 17.604], [3.413, 9.662, 15.743], [2.21, 8.565, 14.993], [9.433, 5.79, 16.235], [5.06, 7.814, 17.6], [6.287, 5.315, 16.078], [1.33, 2.512, 17.54], [9.216, 5.839, 12.915], [5.137, 1.024, 10.6], [3.568, 6.906, 14.909], [0.998, 8.39, 13.682], [8.154, 0.865, 17.206], [2.85, 0.91, 15.875]]}, "run_times": ["melt and quench of 2 cells with the learned potential PET-MAD, 64 runs (174 atoms): 3,056 to 6,190 s each on 4 vCPUs (AMD EPYC).", "r²SCAN relaxation, 128 runs (174 atoms): 103 to 1,002 s each on 16 vCPUs (AMD EPYC, Intel Xeon).", "HSE06 single point, 4 runs (174 atoms): 357 to 930 s each on 16 vCPUs (AMD EPYC, Intel Xeon)."]}